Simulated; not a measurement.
{"film": "amorphous In–Ga oxide (In:Ga = 1:1)", "defect": "one added O", "series": "Added O atoms in amorphous In–Ga oxide (In:Ga = 1:1), from site to site", "method": "Plane-wave PAW DFT in our DFT code, at the one k-point (¼, ¼, ¼) and at the film's own fixed lattice. r²SCAN found the structures, with the middle of a smooth cutoff at 330 eV in the searches and then at 540 eV. HSE06, DD-PBE0 and HISS are single points at those structures, at 510 eV. DD-PBE0 has 1/ε∞ = 0.275 of exact exchange, by the film's calculated ε∞, and HISS is a double range-separated hybrid. An even number of electrons was relaxed without spin, and then tested for a lower magnetic state in r²SCAN, but in the hybrids only at a peroxide's saddles with a narrow gap. \"HSE06, relaxed\" is no single point, but has each structure converged again in HSE06. At each charge DFT relaxed starting structures about the site. Where a first round of those gave a form of the wanted sort, with an even number of electrons, a learned potential proposed more. The lowest form of that sort was taken, which needn't be the lowest in the cell. Where hops were searched, it then settled, step by step, into any lower minimum that it reaches with its charge kept, either over less than 0.2 eV or, if that minimum is no hop away, by a way no higher than its lowest hop. The film wasn't annealed about it. At −2 the added O is an oxide ion like the rest, and is taken to be the one that is left over when all O are matched to the perfect film's sites by the least movement. At 0 two O are bonded, as a peroxide. The first starts lay within about 3.5 Å of the chosen O, and were followed wherever they relaxed to. The charge −1, which has one hole within 4.2 Å of the added O, was searched from their forms. A single hole counts as trapped if two atoms have at least 0.45 of its spin in r²SCAN, by Hirshfeld's moments. r²SCAN tends to spread a hole, and to distort the film too little about it. It may find none where a hybrid would, and the hybrids' single points may bind one too weakly. That, or a missed form, would make the correlation energy U too low. So a hole was also relaxed in HSE06 directly, with the metals pushed back from one O near the defect, and the spin set there. It began from r²SCAN's lowest minimum, or from the form with no hole, and r²SCAN's starts may include its result. In \"HSE06, relaxed\", levels and comparisons between sites take the lower of the two forms, unless that hole went over 4.2 Å away. Where it's over 0.1 eV the lower, those comparisons leave out the other methods' values that involve this charge, as a film's means always do. They leave out those values in every method where HSE06's hole didn't stay at the defect, and r²SCAN's lies over 0.2 eV above one that spread or went elsewhere. A formation energy has the Fermi level at the same method's conduction edge, counts O from ½O₂ at rest, and has Kumagai and Oba's correction for a charge's images. A level (q/q′) is the Fermi level at which those charges' lowest forms tie. Unless they say otherwise, levels are counted from the same method's conduction edge in the perfect cell, with its atoms at rest, so a positive one is in the band. The valence edge is that cell's highest filled level, and a level under it means that the holes would rather be in the band. Two charges' forms may lie at different places, and what is calculated from both then includes the energy of that move. The edges are from a 2×2×2 mesh through Γ. Electrons that spread over more than a quarter of the atoms are the band's, and give no value. Atoms' charges and spins, lengths and harmonic wavenumbers are r²SCAN's, the last with all but the defect's own atoms held. A free energy adds the ideal gases, those atoms' modes and an O₂'s spin states, less the chosen O's three modes for each O of the film that those atoms include or replace, and no other change in the film's vibrations or edges. To see whether the glass itself had relaxed, each of r²SCAN's forms was undone and relaxed, which can miss a gain. A form one hop away wasn't, and may include one. It's the end of a hop that was recorded, and others may end lower. In, Ga and Zn count as bonded to O, F or N within 2.65, 2.35 and 2.5 Å, and to Cl within 0.35 more. Two anions are bonded within 2.1 Å, or 2.3 with Cl. A metal's count of O leaves out an added O₂. Its bond to O is broken or made if it passes that length by 0.15 Å on both sides. Coordinates are in Å from the middle of the defect's anions, or from the O that has most of a lone hole, as are a form's distances to the chosen site and to other forms. The film's change leaves out any atom that is added or taken out, with its bonds.", "film's_making": "The film is modelled by 8 cubic, periodic and stoichiometric cells of 180 atoms, with no surface and no hydrogen of their own. A learned potential cooled each from a melt, at 10 K/ps from 1,900 to 700 K, at no pressure. r²SCAN relaxed the cells to zero pressure, though a cube keeps a shear stress of about 1 GPa, and aged them: it put a vacancy (neutral, and +2) or a proton at each O, or a hydride beside each metal atom, relaxed, undid that and relaxed again, and kept any form that was over 0.04 eV lower with no O–O or metal–metal bond. A wider search can still find lower ones. A sputtered or ALD film isn't made so, and its structure may differ.", "known_errors": "At 30 sites of ten such defects in three compositions, r²SCAN's search was repeated with up to twice the starts and other random shakes. Of their 55 forms, 51 kept their energy within 0.05 eV. The other four differed by 0.3 to 0.5 eV (20 to 35% of r²SCAN's mean gap), two each way, so a search can miss a lower form. In cells four times as large, relaxed again in r²SCAN at the lower cutoff and with no new search, 55 formation energies moved by 0.13 eV, and 39 levels by 0.12 (root mean squares; both about 9% of that gap). Those of charged added O, of two holes and of two trapped electrons moved by up to 0.5. At the same structures, 16 r²SCAN levels differed in VASP by 0.04 eV, and 47 formation energies by 0.08 (root mean squares; 3 and 6% of that gap). From each method's conduction edge, 27 two-electron levels of added O, and of N, F or Cl in an O's place, lay on average 0.60 eV higher in r²SCAN than in the RPA with G₀W₀'s edge, and 0.42 higher in HSE06 (20 and 14% of G₀W₀'s gap). DD-PBE0's and HISS's differed from the RPA's by 2 and 4% of it (root mean squares).", "lab_check": "No energy or level of this defect in an amorphous film was compared with a measurement, so those and their trends with composition are unchecked. We found no sound measured energy of a peroxide of In, Ga or Zn. In crystals, the enthalpies of making Li₂O₂, SrO₂ and BaO₂ from their metals' oxides and O₂ were compared with measured ones, at 298 K and with r²SCAN's harmonic modes. HSE06's were too high by 0.29 eV for each added O (a root mean square; 49% of their size), which misses our bar of 0.2 eV, DD-PBE0's by 49%, HISS's by 41% and r²SCAN's by 27%. HSE06's changes between metals were off by 17% of the measured changes, within our bar of 50%. HSE06's gap of amorphous InGaZnO₄ is 21% under measured ones, and DD-PBE0's and HISS's are 8 to 9% over.", "cell": {"atoms": "In36 Ga36 O108", "side_Å": 13.21, "film's_density_g/cm³": 6.02}, "site": "cell 5, site 125, an O that was chosen at random, apart from its cell's others, though its defect then led to a lower form of the cell", "cell's_gap_eV": {"r²SCAN": 1.52, "HSE06": 2.57, "DD-PBE0": 3.51, "HISS": 3.54, "HSE06, relaxed": 2.61}, "calculated_static_permittivity_in_the_correction": 12.9, "charges": [{"charge": "0", "starting_structures": "48", "it_is": "a peroxide ion", "bonds": ["O–O at 1.502 Å"], "its_anions": [{"atom": "O", "its_metals_(and_how_many_O_each_has)": "Ga at 1.89 Å (5 O), In at 2.21 Å (5 O)", "Bader_charge_e": -0.73}, {"atom": "O", "its_metals_(and_how_many_O_each_has)": "In at 2.15 Å (5 O), Ga at 2.27 Å (5 O), In at 2.37 Å (6 O)", "Bader_charge_e": -0.69}], "from_the_chosen_site_Å": 3.32, "film's_change": {"furthest_move": "O by 0.70 Å", "move_over_0.5_Å": "1 O", "bonds_broken": "1 In–O"}, "atoms_within_3.5_Å_xyz": "O 0.13 0.01 0.74; O -0.13 -0.01 -0.74; Ga -0.88 1.60 0.68; In 1.34 -1.15 -1.81; In 2.24 -0.26 1.34; O -1.49 -2.16 0.23; In -2.29 -0.84 -1.23; O -2.54 1.08 0.12; O 0.05 2.83 -0.29; O 2.77 -1.36 -0.32; O -0.51 0.22 -3.21; O -0.25 -2.38 -2.25; O 1.34 0.55 3.04; O 2.97 1.54 0.57; O -1.03 2.07 2.49", "its_own_atoms'_wavenumbers_cm⁻¹": [834, 559, 458, 348, 284, 219], "formation_energy_eV": {"r²SCAN": 1.23, "HSE06": 1.4, "DD-PBE0": 1.39, "HISS": 1.3, "HSE06, relaxed": 1.41}, "to_add_for_a_free_energy_eV": {"against": "0.2 bar of O₂"}}, {"charge": "−1", "starting_structures": "16, of which 3 trapped their charge on other atoms", "its_anions": [{"atom": "O", "its_metals_(and_how_many_O_each_has)": "Ga at 2.00 Å (5 O), In at 2.19 Å (6 O), In at 2.19 Å (5 O)", "Bader_charge_e": -0.95, "spin": 0.58}], "atoms_with_at_least_0.1_of_the_hole's_spin": [{"atom": "O", "its_metals_(and_how_many_O_each_has)": "Ga at 2.00 Å (5 O), In at 2.19 Å (6 O), In at 2.19 Å (5 O)", "Bader_charge_e": -0.95, "spin": 0.58, "is_the_defect's_own_atom": true}, {"atom": "O", "its_metals_(and_how_many_O_each_has)": "Ga at 1.86 Å (5 O), In at 2.16 Å (6 O), In at 2.27 Å (6 O)", "Bader_charge_e": -1.18, "spin": 0.25, "from_the_first_Å": 2.41, "is_the_defect's_own_atom": false}], "from_the_chosen_site_Å": 7.99, "film's_change": {"furthest_move": "O by 0.30 Å"}, "atoms_within_3.5_Å_xyz": "O 0.00 0.00 0.00; Ga -1.12 1.64 -0.20; In 0.94 -0.26 -1.96; In 1.44 -1.07 1.25; O 0.12 1.82 -1.58; O -2.50 0.29 -0.58; O 2.66 -0.30 -0.23; O -0.17 -2.29 1.45; O -0.49 2.38 1.45; O 0.72 -2.39 -1.72; O 1.50 0.28 2.84; Ga -3.08 -1.08 0.58; In -0.58 -3.38 -0.37", "formation_energy_eV": {"r²SCAN": 0.01, "HSE06": 0.25, "DD-PBE0": -0.15, "HISS": -0.23, "HSE06, relaxed": 0.21}, "of_which_the_images'_correction_in_r²SCAN_eV": 0.12, "the_hole_as_it_relaxed_in_HSE06_directly,_with_that_method's_lengths_and_spins": {"its_anions": [{"atom": "O", "its_metals_(and_how_many_O_each_has)": "Ga at 2.04 Å (5 O), In at 2.20 Å (6 O), In at 2.20 Å (5 O)", "spin": 0.75}], "atoms_with_at_least_0.1_of_the_hole's_spin": [{"atom": "O", "its_metals_(and_how_many_O_each_has)": "Ga at 2.04 Å (5 O), In at 2.20 Å (6 O), In at 2.20 Å (5 O)", "spin": 0.75, "is_the_defect's_own_atom": true}, {"atom": "O", "its_metals_(and_how_many_O_each_has)": "Ga at 1.84 Å (5 O), In at 2.13 Å (6 O), In at 2.26 Å (6 O)", "spin": 0.13, "from_the_first_Å": 2.43, "is_the_defect's_own_atom": false}], "from_the_chosen_site_Å": 8.01, "from_the_other_charges'_forms_Å": {"0": 10.3, "−2": 0.2}, "film's_change": {"furthest_move": "O by 0.25 Å"}, "formation_energy_eV": {"HSE06, relaxed": 0.21}}}, {"charge": "−2", "starting_structures": "40", "it_is": "an oxide ion", "its_anions": [{"atom": "O", "its_metals_(and_how_many_O_each_has)": "Ga at 1.94 Å (5 O), In at 2.10 Å (5 O), In at 2.10 Å (6 O)", "Bader_charge_e": -1.3}], "from_the_chosen_site_Å": 7.85, "film's_change": {"furthest_move": "O by 0.49 Å"}, "atoms_within_3.5_Å_xyz": "O 0.00 0.00 0.00; Ga -0.95 1.68 -0.22; In 1.42 -0.95 1.22; In 0.98 -0.09 -1.86; O -2.49 0.44 -0.56; O 0.12 2.00 -1.71; O 2.77 -0.16 -0.16; O 0.00 -2.37 1.59; O -0.35 2.47 1.44; O 0.85 -2.29 -1.69; Ga -2.96 -0.95 0.59; O 1.59 0.36 2.85; In -0.46 -3.25 -0.33", "its_own_atoms'_wavenumbers_cm⁻¹": [605, 464, 286], "highest_filled_Kohn–Sham_level,_where_it's_over_the_valence_edge_and_lies_at_the_defect,_from_the_conduction_edge_eV": {"r²SCAN": -0.94, "HSE06": -1.96, "DD-PBE0": -2.9, "HISS": -2.91, "HSE06, relaxed": -2.03}, "formation_energy_eV": {"r²SCAN": -0.9, "HSE06": -1.01, "DD-PBE0": -1.82, "HISS": -1.94, "HSE06, relaxed": -1.09}, "of_which_the_images'_correction_in_r²SCAN_eV": 0.46, "to_add_for_a_free_energy_eV": {"against": "0.2 bar of O₂", "100 °C": 0.39, "250 °C": 0.54}}], "between_the_charges'_forms_in_r²SCAN_Å": {"0 and −1": 10.3, "0 and −2": 10.2, "−1 and −2": 0.1}, "levels_from_the_conduction_edge_eV": {"(0/−2)": {"r²SCAN": -1.06, "HSE06": -1.21, "DD-PBE0": -1.6, "HISS": -1.62, "HSE06, relaxed": -1.25}, "(0/−1)": {"r²SCAN": -1.22, "HSE06": -1.15, "DD-PBE0": -1.54, "HISS": -1.53, "HSE06, relaxed": -1.2}, "(−1/−2)": {"r²SCAN": -0.91, "HSE06": -1.26, "DD-PBE0": -1.67, "HISS": -1.71, "HSE06, relaxed": -1.3}}, "those_levels_over_the_valence_edge_eV": {"(0/−2)": {"r²SCAN": 0.45, "HSE06": 1.36, "DD-PBE0": 1.91, "HISS": 1.93, "HSE06, relaxed": 1.36}, "(0/−1)": {"r²SCAN": 0.3, "HSE06": 1.42, "DD-PBE0": 1.97, "HISS": 2.02, "HSE06, relaxed": 1.41}, "(−1/−2)": {"r²SCAN": 0.61, "HSE06": 1.31, "DD-PBE0": 1.84, "HISS": 1.83, "HSE06, relaxed": 1.31}}, "correlation_energy_U,_the_second_electron's_level_less_the_first's_eV": {"r²SCAN": 0.31, "HSE06": -0.11, "DD-PBE0": -0.13, "HISS": -0.18, "HSE06, relaxed": -0.1}, "stablest_of_these_charges_at_the_conduction_edge,_before_any_hop": {"r²SCAN": "−2", "HSE06": "−2", "DD-PBE0": "−2", "HISS": "−2", "HSE06, relaxed": "−2"}, "those_methods_agree_on_it": true, "notes": ["Adding this defect and undoing it lowered the cell by 0.29 eV in r²SCAN, so the search began again from the lower cell, in which the chosen O may have moved, and all values are counted from that.", "At charge −2, a lower form was kept from the search before that. Its film's change may include the difference between the two cells."], "note_on_the_runs": "A run of rough relaxations has up to four, with the time of all and the steps of the longest.", "run_times": ["rough r²SCAN relaxations of a search, in our DFT code, 104 runs (180 to 181 atoms): 65 to 2,162 s each on 4 vCPUs (AMD EPYC, Intel Xeon).", "relaxations with a learned potential, and not DFT, 6 runs (181 atoms): 7 to 10 s each on one shared H100.", "r²SCAN relaxation and single point, in our DFT code, 8 runs (180 to 181 atoms): 218 to 449 s each on 8 vCPUs (AMD EPYC, Intel Xeon).", "single points in HSE06, DD-PBE0, HISS, with the search for lower states, in our DFT code, 5 runs (180 to 181 atoms): 40 to 128 s each on one H100.", "HSE06 relaxation and single point, in our DFT code, 7 runs (180 to 181 atoms): 26 to 68 s each on one H100.", "r²SCAN force constants by finite differences, in our DFT code, 3 runs (180 to 181 atoms): 190 to 506 s each on 8 vCPUs (AMD EPYC).", "the molecule O₂ in each method, in our DFT code (2 atoms): 256 s on 8 vCPUs (AMD EPYC).", "rough r²SCAN relaxations of a search, in our DFT code (180 atoms): 52 s on 8 vCPUs (AMD EPYC).", "single points in r²SCAN, HSE06, DD-PBE0, HISS, with the search for lower states, in our DFT code (180 atoms): 174 s on one H100.", "single points in HSE06, with the search for lower states, in our DFT code (180 atoms): 56 s on one H100."]}